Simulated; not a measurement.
{"formula": "ZrNi4Zn", "space_group": "F-43m", "property": "electron–phonon coupling and superconductivity", "method": {"name": "Harmonic phonons and their coupling to the electrons by linear response in r²SCAN, without spin–orbit coupling, and then the isotropic Eliashberg equations, with an assumed μ* of 0.13, the conventional value (arXiv:cond-mat/9604124), which we take at the phonons' root mean square energy", "program": "dft", "known_error": "In our tests on 39 superconductors it gave 0.3 to 5.5 times the measured transition temperature, and typically 1.3 times, on 20 its λ was typically 1.5 times the value inferred from experiment, and a few metals that hardly superconduct, or don't, got transitions of up to 12 K."}, "notes": ["The mesh of phonons stands for a supercell 12 Å wide. The electrons' smearing of 0.4 eV, with which the phonons were calculated, can hide a weak charge-density wave. For the sums over the Fermi surface, the phonons and their coupling were interpolated onto a much denser mesh.", "A transition temperature of zero means that none was found down to 0.1 K."], "values": {"electron_phonon_coupling_lambda": 0.24, "lambda_by_the_element_that_moves": {"Zr": 0.04, "Ni": 0.17, "Zn": 0.04}, "three_lowest_branches_share_of_lambda_percent": 33, "most_strongly_coupled_share_of_the_zone_that_gives_half_of_lambda_percent": 37, "superconducting_temperature_K": 0.0, "superconducting_temperature_at_other_mu_star_K": {"0.10": 0, "0.16": 0}, "superconducting_temperature_anisotropic_K": 0.0, "sommerfeld_coefficient_with_phonon_enhancement_mJ_per_K2_per_mol_of_formula_units": 9.8, "states_of_both_spins_at_fermi_level_per_eV_per_atom": 0.55, "plasma_energy_eV": 2.9, "root_mean_square_fermi_speed_1e6_m_per_s": 0.27, "coupling_weighted_logarithmic_mean_phonon_energy_meV": 16, "coupling_weighted_root_mean_square_phonon_energy_meV": 20, "lambda_times_mean_square_phonon_energy_meV2": 96, "phonon_energy_below_which_half_of_lambda_lies_meV": 15, "highest_phonon_energy_meV": 48}, "structure": {"cell": {"a": 6.711}, "sites": [["Zr", "4a", 0, 0, 0], ["Ni", "16e", 0.6241, 0.6241, 0.6241], ["Zn", "4c", 0.25, 0.25, 0.25]], "relaxed_in": "r²SCAN", "starting_structure": "a calculated one from the Materials Project"}, "ground_state": {"method": "r²SCAN", "program": "dft", "energy_above_hull_meV_per_atom": 0, "magnetic_order": "none"}, "notes_on_the_results": {"notes": ["With an eighth of the points on the mesh for the Fermi surface, λ comes out 2% lower. The full mesh's density of states is within 3% of the converged one. The phonons' own mesh wasn't refined. At q = (0.5, 0.5, 0.5) in the reciprocal axes of the cell that is given, where a distortion would double the primitive cell, the phonons are merely interpolated, so an instability there could be missed."]}, "run_times": {"this_property": ["r²SCAN single point, 2 runs (6 atoms): 7 s (5×5×5 k-mesh) and 10 s (11×11×11 k-mesh) on 4 vCPUs (Intel Xeon).", "r²SCAN relaxation (6 atoms, 8×8×8 k-mesh, 2 steps): 12 s on 4 vCPUs (Intel Xeon).", "r²SCAN DFPT electron–phonon coupling with its ground state, Boltzmann resistivity and Eliashberg equations (6 atoms, 432 k-points, 16-point q-mesh, 16,000-point fine k- and q-mesh): 55 min on 16 vCPUs (Intel Xeon).", "Together these used 15 vCPU-hours."]}}